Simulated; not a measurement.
{"formula": "Y2V2O7", "space_group": "P-1", "property": "phonon spectrum", "method": {"name": "harmonic phonons by finite displacements in r²SCAN+U", "program": "The DFT code for the forces and phonopy 4.13 for the interpolation, with our own scripts for the force constants and sums", "known_error": "In our tests of r²SCAN on magnetic insulators, mostly with a U, the highest optical frequency at Γ, without any longitudinal shift, was typically 1% from the measured one and at worst 35% (17 crystals), and the entropy, which lacks the spins' part, up to 22% too low (4)."}, "notes": ["The force constants are from frozen waves at 8 distinct wavevectors, on a superlattice that is at least 11 Å across.", "Its magnetic state has less symmetry than its space group, as has any distortion that comes with it, which can split modes, and where it makes two kinds of one named point, the softer is listed.", "The LO–TO splitting is from Born charges and ε∞ found by perturbation theory with PBEsol+U, on the crystal as relaxed in PBEsol+U, with a U of 2.4 eV on V, so the longitudinal modes and the highest frequency are less sure than the rest.", "The optical frequencies at Γ are without the shift of the longitudinal modes.", "The sums over the modes are given whether or not the crystal survives to each temperature, and leave out anharmonicity, thermal expansion and the spins' part.", "An instability between the calculated wavevectors could be missed, as could a weak one to a uniform strain.", "The Debye temperature is that of a Debye spectrum with the same mean frequency, and can lie far from the usual one, which rests on the sound waves.", "Wavevectors q are in the reciprocal axes of the conventional cell.", "The remaining notes are on the crystal's structure and ground state.", "In our tests on oxides, the gap in r²SCAN with a U missed measured ones by 0.5 eV on average, and was about as often too wide as too narrow.", "r²SCAN+U can choose the wrong magnetic order, or give one to a crystal that really has none.", "With a U, an order of the d orbitals can distort a crystal far more than it really does."], "caution": "Some of these results are doubtful; see the notes after them.", "values": {"has_imaginary_modes": false, "highest_frequency_cm-1": 873, "optical_frequencies_at_gamma_cm-1": [86, 98, 111, 117, 126, 130, 141, 150, 154, 159, 162, 173, 178, 182, 193, 196, 201, 207, 219, 227, 237, 250, 260, 262, 275, 289, 292, 305, 306, 311, 321, 330, 338, 350, 355, 363, 367, 370, 380, 390, 392, 406, 411, 423, 433, 440, 448, 467, 522, 561, 565, 604, 623, 649, 690, 693, 741, 756, 772, 798, 805, 854, 857], "highest_longitudinal_frequency_at_gamma_cm-1": 871, "frequencies_at_zone_boundary_cm-1": {"q = (1/2, 0, 0)": [53, 58, 75, 100, 102, 109, 124, 125, 133, 144, 145, 146, 146, 160, 163, 170, 185, 188, 199, 206, 220, 222, 228, 238, 243, 253, 262, 277, 286, 296, 304, 307, 315, 325, 332, 333, 341, 356, 369, 370, 382, 382, 395, 400, 411, 412, 438, 439, 444, 459, 460, 514, 570, 586, 611, 619, 640, 724, 726, 765, 765, 781, 790, 806, 851, 858], "q = (0, 1/2, 1/2)": [55, 84, 89, 101, 101, 107, 124, 124, 128, 142, 153, 157, 159, 163, 172, 183, 193, 199, 208, 216, 222, 224, 228, 234, 237, 241, 273, 279, 279, 285, 298, 307, 321, 322, 334, 339, 349, 356, 364, 366, 372, 377, 381, 401, 409, 416, 427, 432, 434, 446, 493, 521, 590, 602, 614, 628, 665, 691, 735, 737, 750, 770, 802, 842, 859, 865], "q = (0, 0, 1/2)": [56, 62, 71, 77, 97, 102, 115, 118, 118, 133, 139, 153, 164, 170, 174, 176, 185, 190, 194, 203, 216, 224, 238, 248, 250, 259, 260, 277, 280, 289, 293, 308, 318, 326, 329, 340, 346, 362, 368, 376, 376, 379, 386, 396, 412, 418, 433, 433, 442, 446, 498, 513, 584, 588, 628, 635, 680, 694, 707, 743, 754, 787, 794, 808, 854, 873], "q = (1/2, 0, 1/2)": [64, 68, 73, 100, 105, 117, 122, 129, 130, 131, 148, 150, 157, 163, 166, 169, 174, 184, 198, 210, 212, 214, 228, 235, 252, 254, 264, 275, 284, 296, 304, 305, 315, 320, 324, 330, 345, 358, 359, 372, 378, 382, 386, 406, 418, 422, 432, 434, 443, 454, 474, 496, 609, 610, 612, 625, 650, 688, 726, 737, 767, 793, 811, 812, 849, 862], "q = (0, 1/2, 0)": [65, 70, 76, 77, 116, 121, 124, 131, 132, 132, 142, 146, 166, 168, 178, 187, 194, 196, 202, 207, 208, 210, 234, 241, 245, 256, 273, 274, 280, 287, 307, 312, 318, 324, 333, 338, 354, 356, 365, 368, 370, 373, 376, 398, 407, 417, 422, 428, 437, 441, 487, 504, 569, 583, 612, 632, 655, 692, 731, 748, 752, 787, 805, 852, 858, 867], "q = (1/2, 1/2, 0)": [81, 85, 98, 104, 118, 119, 127, 130, 134, 144, 146, 151, 160, 164, 164, 172, 179, 183, 207, 217, 218, 227, 228, 236, 250, 255, 267, 272, 290, 290, 301, 301, 317, 323, 327, 329, 343, 362, 366, 366, 380, 387, 394, 404, 410, 416, 430, 430, 449, 454, 471, 490, 551, 558, 607, 623, 637, 688, 766, 769, 777, 781, 791, 826, 852, 853], "q = (1/2, 1/2, 1/2)": [88, 90, 100, 101, 112, 120, 131, 131, 132, 136, 150, 154, 156, 163, 167, 170, 189, 193, 202, 205, 212, 219, 236, 238, 247, 249, 277, 281, 284, 293, 295, 308, 316, 321, 328, 332, 341, 350, 359, 365, 370, 373, 394, 411, 411, 421, 425, 436, 442, 461, 474, 478, 576, 579, 613, 624, 654, 693, 728, 765, 773, 796, 798, 835, 854, 855]}, "dispersion_cm-1": {"(ζ, 0, 0)": {"ζ = 0": [0, 0, 0, 86, 98, 111, 117, 126, 130, 141, 151, 154, 159, 162, 176, 178, 187, 193, 198, 202, 207, 219, 227, 237, 250, 261, 262, 278, 289, 293, 305, 306, 314, 321, 330, 338, 350, 363, 363, 367, 370, 380, 390, 392, 406, 423, 433, 440, 444, 462, 467, 522, 565, 578, 616, 623, 687, 690, 725, 741, 756, 778, 798, 819, 854, 858], "ζ = 1/4*": [28, 58, 73, 93, 98, 110, 121, 128, 130, 131, 142, 148, 152, 158, 164, 173, 175, 195, 199, 206, 213, 221, 231, 240, 256, 258, 263, 276, 282, 297, 298, 303, 317, 326, 332, 337, 341, 359, 366, 371, 377, 384, 387, 395, 406, 424, 436, 439, 444, 460, 466, 518, 568, 573, 614, 622, 653, 716, 725, 753, 758, 784, 791, 819, 851, 859], "ζ = 1/2": [53, 58, 75, 100, 102, 109, 124, 125, 133, 144, 145, 146, 146, 160, 163, 170, 185, 188, 199, 206, 220, 222, 228, 238, 243, 253, 262, 277, 286, 296, 304, 307, 315, 325, 332, 333, 341, 356, 369, 370, 382, 382, 395, 400, 411, 412, 438, 439, 444, 459, 460, 514, 570, 586, 611, 619, 640, 724, 726, 765, 765, 781, 790, 806, 851, 858]}, "(0, ζ, 0)": {"ζ = 0": [0, 0, 0, 86, 98, 111, 117, 126, 130, 141, 151, 154, 160, 162, 173, 178, 184, 193, 196, 201, 207, 219, 237, 240, 250, 262, 263, 279, 289, 296, 305, 306, 312, 321, 333, 338, 350, 363, 363, 368, 370, 380, 390, 393, 406, 423, 427, 433, 440, 448, 467, 524, 562, 565, 623, 644, 661, 690, 734, 741, 756, 782, 798, 853, 854, 857], "ζ = 1/4*": [35, 38, 79, 84, 102, 115, 123, 126, 127, 134, 150, 153, 161, 166, 173, 183, 189, 195, 196, 202, 211, 218, 232, 242, 246, 256, 271, 277, 284, 294, 304, 309, 312, 328, 337, 338, 347, 355, 362, 371, 373, 377, 383, 396, 404, 421, 426, 430, 439, 444, 475, 516, 563, 575, 618, 639, 656, 693, 731, 746, 752, 786, 800, 852, 857, 861], "ζ = 1/2": [65, 70, 76, 77, 116, 121, 124, 131, 132, 132, 142, 146, 166, 168, 178, 187, 194, 196, 202, 207, 208, 210, 234, 241, 245, 256, 273, 274, 280, 287, 307, 312, 318, 324, 333, 338, 354, 356, 365, 368, 370, 373, 376, 398, 407, 417, 422, 428, 437, 441, 487, 504, 569, 583, 612, 632, 655, 692, 731, 748, 752, 787, 805, 852, 858, 867]}, "(0, 0, ζ)": {"ζ = 0": [0, 0, 0, 86, 98, 111, 117, 126, 130, 141, 150, 154, 159, 162, 173, 178, 187, 193, 198, 202, 207, 219, 237, 238, 251, 260, 262, 276, 289, 302, 305, 311, 318, 321, 331, 338, 350, 358, 363, 367, 370, 380, 390, 392, 406, 423, 433, 440, 442, 449, 467, 526, 565, 595, 623, 633, 688, 690, 701, 741, 756, 792, 798, 810, 854, 867], "ζ = 1/4*": [30, 39, 65, 84, 92, 105, 111, 119, 127, 136, 146, 152, 166, 168, 170, 179, 188, 192, 196, 203, 210, 218, 236, 243, 251, 260, 263, 276, 284, 295, 299, 309, 319, 327, 328, 336, 348, 362, 365, 371, 373, 380, 389, 395, 408, 420, 433, 437, 443, 445, 483, 521, 573, 593, 625, 634, 683, 692, 705, 742, 755, 789, 796, 809, 854, 870], "ζ = 1/2": [56, 62, 71, 77, 97, 102, 115, 118, 118, 133, 139, 153, 164, 170, 174, 176, 185, 190, 194, 203, 216, 224, 238, 248, 250, 259, 260, 277, 280, 289, 293, 308, 318, 326, 329, 340, 346, 362, 368, 376, 376, 379, 386, 396, 412, 418, 433, 433, 442, 446, 498, 513, 584, 588, 628, 635, 680, 694, 707, 743, 754, 787, 794, 808, 854, 873]}}, "density_of_states": {"bin_width_cm-1": 50, "percent_of_modes": [1, 5, 11, 11, 9, 9, 10, 10, 9, 3, 1, 3, 4, 2, 3, 5, 2, 3]}, "mean_frequency_cm-1": 362, "mean_frequency_by_element_cm-1": {"Y": 185, "V": 365, "O": 412}, "debye_temperature_of_the_mean_frequency_K": 695, "widest_gap_cm-1": 0, "zero_point_energy_meV_per_atom": 67.3, "vibrational_free_energy_meV_per_atom": {"50 K": 67, "100 K": 66, "200 K": 57, "298 K": 40, "600 K": -47, "1000 K": -217}, "vibrational_entropy_J_per_K_mol_atoms": {"50 K": 1.2, "100 K": 4.7, "200 K": 12.8, "298 K": 19.6, "600 K": 34.5, "1000 K": 46.6}, "isochoric_heat_capacity_J_per_K_mol_atoms": {"50 K": 2.8, "100 K": 8.0, "200 K": 15.2, "298 K": 19.0, "600 K": 23.0, "1000 K": 24.2}, "isochoric_specific_heat_at_298_K_J_per_g_K": 0.533, "mean_on_site_force_constant_N_per_m": {"Y": 226, "V": 559, "O": 204}, "rms_displacement_along_one_axis_at_298_K_Å": null, "rms_displacement_along_one_axis_at_0_K_Å": null, "rms_displacement_by_axis_at_298_K_Å": null}, "structure": {"cell": {"a": 5.787, "b": 7.261, "c": 8.158, "alpha": 82.98, "beta": 81.17, "gamma": 71.27}, "sites": [["Y", "2i", 0.1805, 0.3525, 0.3456], ["Y", "2i", 0.2016, 0.8407, 0.8437], ["V", "2i", 0.2325, 0.8354, 0.4417], ["V", "2i", 0.2865, 0.3072, 0.8994], ["O", "2i", 0.0521, 0.0851, 0.3514], ["O", "2i", 0.0947, 0.6436, 0.4252], ["O", "2i", 0.1118, 0.1436, 0.9347], ["O", "2i", 0.1259, 0.5468, 0.835], ["O", "2i", 0.4163, 0.3035, 0.08], ["O", "2i", 0.4439, 0.7974, 0.6032], ["O", "2i", 0.483, 0.7788, 0.2488]], "relaxed_in": "r²SCAN+U (U = 1 eV on V)", "starting_structure": "a calculated one from the Materials Project"}, "ground_state": {"method": "r²SCAN+U", "program": "dft", "energy_above_hull_meV_per_atom": 79, "magnetic_order": "ferromagnetic", "kind_of_order_is_decided_in_this_method": false}, "notes_on_the_results": {"notes": ["No mode is imaginary at the wavevectors that were calculated. Between them the interpolation dips to 5i cm⁻¹ in a few modes, which is probably its own error.", "The zone's boundary is listed only where a wave doubles the cell. The softest mode there has 55% of its kinetic energy on Y, 23% on V and 22% on O, and moves the atoms mostly along b.", "The spectrum has no gap wider than 6 cm⁻¹.", "The displacements are unsettled and may be far off, and the sums at 50 to 200 K are less sure than the rest, since they rest on the longest waves, which the interpolation makes too soft.", "The forces are those of its calculated ferromagnetic order at 0 K.", "Its d or f orbitals are ordered, and how its modes split depends on which of their states the search found.", "The dispersion's lines are in the reciprocal axes of the conventional cell, and run from Γ up to the wave that doubles the primitive cell. A point with * is interpolated, which is least sure for the lowest branches, and can make a real mode imaginary. At ζ = 0 the longitudinal modes have their shift for that direction. Here the interpolation may well make the lowest modes too soft.", "The remaining notes are on the crystal's structure and ground state.", "The crystal's relaxation began in space group C2/m with 11 atoms in the primitive cell, and didn't keep that symmetry.", "Another structure of this formula, one from the Materials Project in space group Fd-3m, lies 39 meV per atom below the crystal.", "The magnetic order is undecided, since an order that lay near or below parallel spins in rougher runs has no final run on this structure."]}, "run_times": {"this_property": ["r²SCAN+U single point, 595 runs (spin-polarised): from 89 s (44 atoms, 96 k-points) to 9.9 min (88 atoms, 48 k-points) on 16 vCPUs (AMD EPYC), summing to 53 h.", "PBEsol+U single point, 5 runs (spin-polarised): from 16 s (44 atoms, 16 k-points) to 75 s (44 atoms, 96 k-points) on 16 vCPUs (AMD EPYC), summing to 3.2 min.", "PBEsol+U search for the lowest filling of the orbitals (44 atoms, 6 k-points, spin-polarised, light settings): 9.0 min on 4 vCPUs (AMD EPYC).", "PBEsol+U relaxation (44 atoms, 30 k-points, spin-polarised, 9 steps): 2.0 min on 16 vCPUs (AMD EPYC).", "PBEsol+U single point with band energies, 2 runs (22 atoms, 140 k-points, spin-polarised): 30 s (bands at 37 k-points) and 57 s (bands at 230 k-points) on 16 vCPUs (AMD EPYC).", "PBEsol+U DFPT permittivity and Born charges with their ground state (22 atoms, 72 k-points, further k-points of its own for the field's response, spin-polarised): 2.2 min on 16 vCPUs (AMD EPYC).", "phonopy, phonon spectrum and thermal properties from given force constants (22 atoms): 9 s on 4 vCPUs (AMD EPYC).", "phonopy, phonon density of states from given force constants (22 atoms): 4 s on 4 vCPUs (AMD EPYC).", "phonopy, phonon dispersion from given force constants (22 atoms): 2 s on 4 vCPUs (AMD EPYC).", "Together these used 843 vCPU-hours."]}}